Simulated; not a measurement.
{"formula": "Sc2SeS2", "space_group": "Immm", "property": "point defect", "of": {"defect": "Er on Sc's site"}, "method": {"name": "HSE06 supercell at one k-point, with the atoms held where r²SCAN left them after a search in PBEsol, and corrected for its size, with the 4f electrons of Er held in the core, as many as Er³⁺ has", "program": "VASP 6.6.1, with our DFT code for the band gap and the permittivities, and pydefect 0.10.1 for the correction", "known_error": "This sort of defect wasn't checked systematically, but donors' levels deeper than 0.1 eV were 0.3 eV from measured ones on average, and anion vacancies' 0.5 eV; any level at which the 4f shell of Er gains or loses an electron is missing, and so is any charge that needs one."}, "notes": ["Charges from +2 to −2 were calculated, in a supercell of 50 atoms whose images lie 10.9 Å apart. There, at one mean-value k-point, away from Γ, VASP relaxed 17 defect structures with PBEsol, and then, with r²SCAN, the best at each charge that the defect held. A relaxation stops, often at its first step in the second functional, once it is predicted to gain under 4 meV more in the first or 8 meV in the second, and that gain is counted. One that runs out of steps may have up to 50 meV left. The size correction (after Kumagai and Oba) uses a static permittivity of 15 to 22 by axis.", "VASP then ran HSE06 on one of the defect's structures and on the perfect cell, with the atoms held. Those are the states that were stable in r²SCAN or might become so, and the hybrid hasn't tested any other charge. The valence-band top is the perfect cell's highest level, moved by r²SCAN's step from its k-point to the true top, and the gap of 2.1 eV is HSE06's by our DFT code.", "The 4f electrons of Er are held in the core, so any band edge, level or trapping that they would bring is left out.", "An electron that might trap itself beside it wasn't sought. Only the nearest neighbours are listed, so longer bonds may be left out.", "The remaining notes are on the crystal's structure and ground state.", "The gap in r²SCAN is typically 20 to 30% too narrow, by our tests."], "structure": {"cell": {"a": 3.765, "b": 5.112, "c": 11.86}, "sites": [["Sc", "4i", 0, 0, 0.1631], ["Se", "2b", 0, 0.5, 0.5], ["S", "4j", 0.5, 0, 0.3098]], "relaxed_in": "r²SCAN", "starting_structure": "a calculated one, made by putting other elements into a structure from the Materials Project or the Crystallography Open Database and relaxing it with the learned potential PET-OMat"}, "values": {"host_band_gap_eV": 2.13, "stable_charges": [0], "transition_levels": []}, "ground_state": {"method": "r²SCAN", "program": "our DFT code", "energy_above_hull_meV_per_atom": 13, "magnetic_order": "none"}, "notes_on_the_results": {"notes": ["The defect is neutral at every Fermi level, with no level found in the gap. No positive state was found to be stable in the gap. No negative state was found to be stable in the gap.", "Counting from the valence-band top, the study from r²SCAN's energies, in the same gap, has no level in the gap.", "At a charge of 0, it has 4 S at 2.64 to 2.68 Å and 2 Se at 2.76 Å, where Sc had 4 S at 2.57 Å and 2 Se at 2.70 Å."]}, "run_times": {"this_property": ["Our DFT code, r²SCAN single point (5 atoms, 72 k-points): 5 s on 4 vCPUs (AMD EPYC).", "Our DFT code, HSE06 single point with band energies (5 atoms, 72 k-points, bands at 3 k-points): 80 s on 16 vCPUs (AMD EPYC).", "Our DFT code, r²SCAN single point with band energies (5 atoms, 243 k-points, bands at 4 k-points): 9 s on 4 vCPUs (AMD EPYC).", "Our DFT code, r²SCAN DFPT Γ-point phonons, permittivity and Born charges with their ground state (5 atoms, 144 k-points, further k-points of its own for the field's response): 17 s on 16 vCPUs (AMD EPYC).", "pydefect, finite-size charge corrections, 17 runs: 2 to 4 s each on 4 vCPUs, summing to 43 s.", "Its runs, timed or not, include those on the perfect crystal, and the semilocal search for the defect's structures."]}}